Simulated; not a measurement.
{"formula": "K5NaCe2(SO4)6", "space_group": "C2/m", "property": "magnetic ordering temperature, exchange couplings and magnons", "method": {"name": "r²SCAN+U (U = 1 eV on Ce) fit to collinear orders' energies, with a classical Monte Carlo", "program": "The DFT code and UppASD 6.0.2", "known_error": "Our tests had too few crystals with such spins to give its error."}, "notes": ["These values belong to the calculated collinear order, which may well not be the real one, and another order would have others.", "The couplings are from the energies of collinear orders, with the relaxed crystal held. 16 runs were made, in cells of up to 76 atoms. The k-meshes have 12 to 27 points. The order's distortion, which is averaged out of the structure, is left out of these runs too. It lowers the calculated order, so the model can understate that order's stability and its ordering temperature.", "The Curie–Weiss temperature is much rougher than an ordering temperature, and can have the wrong sign where couplings compete.", "With the same couplings, quantum spins S would have mean-field and Curie–Weiss temperatures (S + 1)/S times as large as these classical ones.", "With a U the couplings and magnons may still be too strong. Classical spins order too low, which can hide that in the temperature.", "The remaining notes are on the crystal's structure and ground state.", "In our tests on UO₂, CeO₂ and CeF₃, the gap in r²SCAN+U was about 1 to 3 eV too narrow (against the measured gaps in Chen and Kaltsoyannis, J. Phys. Chem. C 126, 11426, 2022; Lukens et al., Chemical Science, 2023; and Itoh et al., Journal of Luminescence, 2009).", "r²SCAN+U can choose the wrong magnetic order, or give one to a crystal that really has none."], "caution": "Some of these results are doubtful; see the notes after them.", "structure": {"cell": {"a": 9.212, "b": 16.353, "c": 7.726, "beta": 110.73}, "sites": [["K", "2a", 0, 0, 0], ["K", "8j", 0.2235, 0.3441, 0.6189], ["Na", "2c", 0, 0, 0.5], ["Ce", "4g", 0, 0.3571, 0], ["S", "4i", 0.4032, 0, 0.6928], ["S", "8j", 0.1256, 0.1649, 0.8167], ["O", "4i", 0.2687, 0, 0.5214], ["O", "4i", 0.3569, 0, 0.8599], ["O", "8j", -0.0011, 0.4253, 0.7061], ["O", "8j", 0.0174, 0.1, 0.7208], ["O", "8j", 0.0357, 0.2412, 0.8095], ["O", "8j", 0.2143, 0.1407, 0.011], ["O", "8j", 0.2435, 0.1805, 0.7291]], "relaxed_in": "r²SCAN+U (U = 1 eV on Ce)", "starting_structure": "a measured one from the Crystallography Open Database"}, "values": {"curie_temperature_K": null}, "ground_state": {"method": "r²SCAN+U", "program": "dft", "energy_above_hull_meV_per_atom": 0, "magnetic_order": "ferromagnetic", "kind_of_order_is_decided_in_this_method": false}, "notes_on_the_results": {"notes": ["Because of the f moments of Ce, none of the figures below is given as a value.", "They are fitted to E = −Σ J e·e over pairs of unit vectors, so a positive J favours parallel spins. There are 7 couplings, out to 9.4 Å, which take in those of longer bonds. Of the couplings, 5 are too small to tell from none, and taken as none. The fit misses the energies by 0.00 meV per spin, where those energies span 0.03 meV per spin. The spins are Ce 1.0 μB, by the orders' net moments. Spin–orbit coupling is left out, and the functional describes the f moments of Ce badly, so what follows may be far from the truth.", "The chief couplings in meV, each with the first atom's number of such neighbours: Ce–Ce +0.02 (1 at 4.67 Å), +0.01 (2 at 5.79 Å).", "All of one atom's couplings add up to: Ce +0.03 meV.", "In the model this order is stable against every small turn, so no spiral, canting or other order lies lower.", "In a classical Monte Carlo (UppASD) it orders at 0.03 K, against 0.10 K in mean field. In one direction its order has next to no stiffness, since its layers or chains are hardly coupled or since couplings cancel, and a lone layer or chain of such spins never quite orders. So the Monte Carlo's figure is only an estimate: the temperature at which the order spreads across the finite sample that was simulated, or across one of its layers. Whether and where the real crystal orders would depend on its anisotropy and on quantum fluctuations, which are left out. The Curie–Weiss temperature is +0.10 K for these classical spins.", "Magnons, by UppASD's linear spin-wave theory without anisotropy: their band is 0.10 meV wide, and some spins twist almost freely, at least in one direction, so no stiffness is given for the long waves.", "The remaining notes are on the crystal's structure and ground state.", "The magnetic order is undecided, since the lowest states are too close to rank with confidence.", "An order of the f orbitals shifts atoms by up to 0.01 Å, which is averaged out in the structure that is given."]}, "run_times": {"this_property": ["r²SCAN+U single point, 16 runs (spin-polarised): from 91 s (38 atoms, 3×3×3 k-mesh) to 6.6 min (76 atoms, 12 k-points) on 16 vCPUs (AMD EPYC), summing to 59 min.", "UppASD, classical Heisenberg Monte Carlo temperature scan with the model's ground state and spin waves (2 spins and 3 couplings per cell, supercells of some thousands of spins): 35 s on 16 vCPUs (AMD EPYC).", "Together these used 16 vCPU-hours."]}}